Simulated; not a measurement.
{"formula": "Ag2CdSiS4", "space_group": "Pmn2_1", "property": "quasiparticle band gap", "method": {"name": "G₀W₀ from r²SCAN with the DFT code's correction for the incomplete basis, without phonons or spin–orbit coupling, but for the values that name the coupling", "program": "The DFT code, with the basis correction from", "known_error": "In our tests on 29 compounds of Ag, G₀W₀ from r²SCAN with the basis correction and the self-energy's diagonal alone missed 16 measured band gaps by 0.2 eV on average (by 7% in the median) and by 0.4 at worst, and was too wide in 4 and too narrow in 12. It lay from 0.27 eV below to 0.70 eV above the 13 measured optical gaps, which excitons can lower, and differed from them by 9% in the median. Spin–orbit coupling was included in those tests."}, "notes": ["For the gap with spin–orbit coupling, each band edge is moved as the coupling moves it in r²SCAN.", "Excitons absorb light below this gap: by some tens of meV in a covalent semiconductor, by up to several tenths of an eV in an oxide, and by 1 to 4 eV where molecular ions or separate groups, such as NO₂⁻ or VO₄³⁻, hold them."], "structure": {"cell": {"a": 7.649, "b": 7.043, "c": 6.607}, "sites": [["Ag", "4b", 0.2397, 0.1732, 0], ["Cd", "2a", 0, 0.3631, 0.4813], ["Si", "2a", 0, 0.6766, 0.9833], ["S", "2a", 0, 0.3945, 0.8677], ["S", "2a", 0, 0.6814, 0.3056], ["S", "4b", 0.2263, 0.828, 0.8799]], "relaxed_in": "r²SCAN", "starting_structure": "a calculated one from the Materials Cloud three-dimensional crystals database, as copied in the data set Massive Atomic Diversity"}, "values": {"band_gap_eV": 2.54, "gap_type": "direct", "valence_top_at": "Γ", "conduction_bottom_at": "Γ", "least_direct_gap_eV": 2.54, "numerical_error_eV": 0.25, "quasiparticle_weight_at_valence_top": 0.77, "quasiparticle_weight_at_conduction_bottom": 0.81, "gap_between_the_same_states_in_r²SCAN_eV": 1.52, "gap_between_the_same_states_with_bare_exchange_eV": 8.7, "band_gap_with_spin_orbit_eV": 2.54, "least_direct_gap_with_spin_orbit_eV": 2.54}, "measured": ["Measured: band gap 2.56 eV (powder, diffuse reflectance)."], "ground_state": {"method": "r²SCAN", "program": "dft", "energy_above_hull_meV_per_atom": 0, "band_gap_eV": 1.52, "magnetic_order": "none"}, "notes_on_the_results": {"notes": ["On 16 k-points, with the screening and the empty bands cut off at 100 eV, G₀W₀'s gap is an unconverged 2.17 eV between the final edge states. Extrapolating the mesh, from 8 and 16 points, changes that by +0.04 eV. The DFT code's own correction for the incomplete basis, taken from two further runs on that finer mesh, one without it and one with it and with the program's own choice of bands and screening cutoff, changes it by +0.33 eV. The numerical error is about ±0.25 eV, mostly from the basis. The basis's share of that error isn't measured for this crystal, but is taken as 40% of the correction, and at least 0.25 eV.", "The compact d levels of Ag converge very slowly with the basis in GW, so where they form a band edge, the gap rests on the DFT code's correction for that basis, and may be off by a few tenths of an eV.", "Spin–orbit coupling changes r²SCAN's gap by under 0.02 eV.", "As is usual, this G₀W₀ takes only the self-energy's diagonal, and linearises the quasiparticle equation. The weights Z are from the runs without the basis correction.", "The DFT code gives the quasiparticle levels and their correction for the basis, and our own scripts extrapolate them in k-points and interpolate them onto a denser mesh of k-points."]}, "run_times": {"this_property": ["G₀W₀@r²SCAN quasiparticle energies with their ground state (16 atoms, 8 k-points, 894 bands, 100 eV screening cutoff): 45 s on 4 vCPUs (AMD EPYC).", "G₀W₀@r²SCAN quasiparticle energies with their ground state (16 atoms, 16 k-points, 894 bands, 100 eV screening cutoff): 40 s on 16 vCPUs (AMD EPYC).", "r²SCAN single point with band energies (16 atoms, 36 k-points, bands at 2 k-points): 12 s on 4 vCPUs (AMD EPYC).", "G₀W₀@r²SCAN quasiparticle energies without the basis correction, with their ground state (16 atoms, 16 k-points, 894 bands, 100 eV screening cutoff): 1.8 min on 4 vCPUs (Intel Xeon).", "G₀W₀@r²SCAN quasiparticle energies with the basis correction, with their ground state (16 atoms, 16 k-points, 533 bands, 101 eV screening cutoff): 97 s on 4 vCPUs (Intel Xeon).", "r²SCAN+SOC single point with band energies (16 atoms, 36 k-points, with a search for the band edges over many further k-points): 20 s on 16 vCPUs (AMD EPYC).", "Together these used 34 vCPU-minutes."]}}